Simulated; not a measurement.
{"series": "abstraction by a radical, as the crystal changes (reaction: GeH₃(g) + H* → GeH₄(g); face: (110); cover of the other sites: H)", "what_changes": "the crystal", "about": "These values are gathered from the members' own records, and the series may have further members that aren't given here. A pair of members is compared in the methods that have both. The methods disagree on it if two put it in opposite orders, each by more than any stated margin, and it's otherwise too close to tell if one is within that margin. Signs are counted likewise. A percentage is null where the mean size is within the margin. Agreement between methods doesn't show that they're right.", "quantities": [{"quantity": "the largest rise on the whole way from the reactants to the products, any desorption included, in eV", "methods_and_checks": ["Plane-wave PAW DFT on slabs in the DFT code, with no zero-point terms. A learned potential proposed the structures, r²SCAN+rVV10 converged them, and any other method is a single point on those. This sort of step missed our check against measurements. Against 3 measured activation energies for an H atom to take hydrogen from silicon or diamond, with zero-point terms added and the lowest of our mechanisms for each, r²SCAN+rVV10 was off by 0.15 eV on average (131% of their mean size), and too low in each. Most of that error is diamond's, as silicon has almost no barrier. RPBE has no dispersion term, so can put a state that dispersion binds, as it does a large adsorbed molecule, far too high. The methods' agreement is therefore also counted without it. A value “on a cluster” is a hybrid's on the slab, corrected to the named method on a cluster that is cut from it, and so isn't independent of that hybrid's."], "members": [{"member": "Ge, at a surface Ge atom", "note": "No saddle was found.", "r²SCAN+rVV10": 0.16, "CCSD(T) on a cluster": 0.21, "HSE06-D3(BJ)": 0.25, "rev-vdW-DF2": 0.16, "RPBE": 0.0, "ωB97M-V on a cluster": 0.22}, {"member": "Si, at a surface Si atom", "note": "No saddle was found.", "r²SCAN+rVV10": 0.15, "CCSD(T) on a cluster": 0.21, "HSE06-D3(BJ)": 0.25, "rev-vdW-DF2": 0.16, "RPBE": 0.09, "ωB97M-V on a cluster": 0.21}], "agreement": {"margin": 0.03, "all methods but CCSD(T) on a cluster and RPBE and ωB97M-V on a cluster": {"on_each_member's_sign": {"agree": 2, "disagree": 0}, "on_each_pair's_order": {"agree": 0, "disagree": 0, "too_close_to_tell": 1}}, "all methods": {"on_each_member's_sign": {"agree": 1, "disagree": 0, "too_close_to_tell": 1}, "on_each_pair's_order": {"agree": 0, "disagree": 0, "too_close_to_tell": 1}}, "HSE06-D3(BJ) against r²SCAN+rVV10": {"on_each_member's_sign": {"agree": 2, "disagree": 0}, "on_each_pair's_order": {"agree": 0, "disagree": 0, "too_close_to_tell": 1}, "mean_difference": 0.095, "mean_absolute_difference_as_percent_of_the_mean_size": 61.3, "mean_absolute_difference_in_changes_between_members_as_percent_of_their_mean_size": null}, "rev-vdW-DF2 against r²SCAN+rVV10": {"on_each_member's_sign": {"agree": 2, "disagree": 0}, "on_each_pair's_order": {"agree": 0, "disagree": 0, "too_close_to_tell": 1}, "mean_difference": 0.005, "mean_absolute_difference_as_percent_of_the_mean_size": 3.2, "mean_absolute_difference_in_changes_between_members_as_percent_of_their_mean_size": null}, "CCSD(T) on a cluster against r²SCAN+rVV10": {"on_each_member's_sign": {"agree": 2, "disagree": 0}, "on_each_pair's_order": {"agree": 0, "disagree": 0, "too_close_to_tell": 1}, "mean_difference": 0.055, "mean_absolute_difference_as_percent_of_the_mean_size": 35.5, "mean_absolute_difference_in_changes_between_members_as_percent_of_their_mean_size": null}, "RPBE against r²SCAN+rVV10": {"on_each_member's_sign": {"agree": 1, "disagree": 0, "too_close_to_tell": 1}, "on_each_pair's_order": {"agree": 0, "disagree": 0, "too_close_to_tell": 1}, "mean_difference": -0.11, "mean_absolute_difference_as_percent_of_the_mean_size": 71.0, "mean_absolute_difference_in_changes_between_members_as_percent_of_their_mean_size": null}, "ωB97M-V on a cluster against r²SCAN+rVV10": {"on_each_member's_sign": {"agree": 2, "disagree": 0}, "on_each_pair's_order": {"agree": 0, "disagree": 0, "too_close_to_tell": 1}, "mean_difference": 0.06, "mean_absolute_difference_as_percent_of_the_mean_size": 38.7, "mean_absolute_difference_in_changes_between_members_as_percent_of_their_mean_size": null}}}, {"quantity": "the reaction energy, in eV", "methods_and_checks": ["Plane-wave PAW DFT on slabs in the DFT code, with no zero-point terms. A learned potential proposed the structures, r²SCAN+rVV10 converged them, and any other method is a single point on those. This sort of step missed our check against measurements. Against 3 measured activation energies for an H atom to take hydrogen from silicon or diamond, with zero-point terms added and the lowest of our mechanisms for each, r²SCAN+rVV10 was off by 0.15 eV on average (131% of their mean size), and too low in each. Most of that error is diamond's, as silicon has almost no barrier. RPBE has no dispersion term, so can put a state that dispersion binds, as it does a large adsorbed molecule, far too high. The methods' agreement is therefore also counted without it. A value “on a cluster” is a hybrid's on the slab, corrected to the named method on a cluster that is cut from it, and so isn't independent of that hybrid's."], "members": [{"member": "Ge, at a surface Ge atom", "r²SCAN+rVV10": -0.58, "CCSD(T) on a cluster": -0.57, "HSE06-D3(BJ)": -0.58, "rev-vdW-DF2": -0.68, "RPBE": -0.67, "ωB97M-V on a cluster": -0.57}, {"member": "Si, at a surface Si atom", "r²SCAN+rVV10": -0.26, "CCSD(T) on a cluster": -0.26, "HSE06-D3(BJ)": -0.29, "rev-vdW-DF2": -0.26, "RPBE": -0.28, "ωB97M-V on a cluster": -0.19}], "agreement": {"margin": 0.03, "all methods but CCSD(T) on a cluster and RPBE and ωB97M-V on a cluster": {"on_each_member's_sign": {"agree": 2, "disagree": 0}, "on_each_pair's_order": {"agree": 1, "disagree": 0}}, "all methods": {"on_each_member's_sign": {"agree": 2, "disagree": 0}, "on_each_pair's_order": {"agree": 1, "disagree": 0}}, "HSE06-D3(BJ) against r²SCAN+rVV10": {"on_each_member's_sign": {"agree": 2, "disagree": 0}, "on_each_pair's_order": {"agree": 1, "disagree": 0}, "mean_difference": -0.015, "mean_absolute_difference_as_percent_of_the_mean_size": 3.6, "mean_absolute_difference_in_changes_between_members_as_percent_of_their_mean_size": 9.4}, "rev-vdW-DF2 against r²SCAN+rVV10": {"on_each_member's_sign": {"agree": 2, "disagree": 0}, "on_each_pair's_order": {"agree": 1, "disagree": 0}, "mean_difference": -0.05, "mean_absolute_difference_as_percent_of_the_mean_size": 11.9, "mean_absolute_difference_in_changes_between_members_as_percent_of_their_mean_size": 31.3}, "CCSD(T) on a cluster against r²SCAN+rVV10": {"on_each_member's_sign": {"agree": 2, "disagree": 0}, "on_each_pair's_order": {"agree": 1, "disagree": 0}, "mean_difference": 0.005, "mean_absolute_difference_as_percent_of_the_mean_size": 1.2, "mean_absolute_difference_in_changes_between_members_as_percent_of_their_mean_size": 3.1}, "RPBE against r²SCAN+rVV10": {"on_each_member's_sign": {"agree": 2, "disagree": 0}, "on_each_pair's_order": {"agree": 1, "disagree": 0}, "mean_difference": -0.055, "mean_absolute_difference_as_percent_of_the_mean_size": 13.1, "mean_absolute_difference_in_changes_between_members_as_percent_of_their_mean_size": 21.9}, "ωB97M-V on a cluster against r²SCAN+rVV10": {"on_each_member's_sign": {"agree": 2, "disagree": 0}, "on_each_pair's_order": {"agree": 1, "disagree": 0}, "mean_difference": 0.04, "mean_absolute_difference_as_percent_of_the_mean_size": 9.5, "mean_absolute_difference_in_changes_between_members_as_percent_of_their_mean_size": 18.8}}}]}